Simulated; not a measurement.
{"formula": "YPdAl", "space_group": "Pnma", "property": "electron–phonon coupling and superconductivity", "method": {"name": "Harmonic phonons and their coupling to the electrons by linear response in r²SCAN, without spin–orbit coupling, and then the isotropic Eliashberg equations, with an assumed μ* of 0.13, the conventional value (arXiv:cond-mat/9604124), which we take at the phonons' root mean square energy", "program": "dft", "known_error": "In our tests on 39 superconductors it gave 0.3 to 5.5 times the measured transition temperature, and typically 1.3 times, on 20 its λ was typically 1.5 times the value inferred from experiment, and a few metals that hardly superconduct, or don't, got transitions of up to 12 K."}, "notes": ["The mesh of phonons stands for a supercell 12 Å wide. The electrons' smearing of 0.4 eV, with which the phonons were calculated, can hide a weak charge-density wave. For the sums over the Fermi surface, the phonons and their coupling were interpolated onto a much denser mesh.", "With an eighth of the points on the mesh for the Fermi surface, λ comes out within 1%, and the transition within 0.1 K. The full mesh's density of states is within 3% of the converged one. The phonons' own mesh wasn't refined. At q = (0, 0, 0.5), q = (0, 0.5, 0.5), q = (0.5, 0, 0.5) and q = (0.5, 0.5, 0.5) in the reciprocal axes of the cell that is given, where a distortion would double the primitive cell, the phonons are merely interpolated, so an instability there could be missed.", "A transition temperature of zero means that none was found down to 0.1 K.", "Our own script gets the gap at 0 K, which is Δ and not 2Δ, from the isotropic transition by Mitrović's fit, the coherence length from that gap, and the penetration depth from λ and the plasma energy, as means over directions for a crystal without defects."], "caution": "Some of these results are doubtful; see the notes after them.", "structure": {"cell": {"a": 6.934, "b": 4.45, "c": 7.705}, "sites": [["Y", "4c", 0.0312, 0.25, 0.1813], ["Pd", "4c", 0.2759, 0.25, 0.8841], ["Al", "4c", 0.1457, 0.25, 0.564]], "relaxed_in": "r²SCAN", "starting_structure": "a calculated one from the Materials Project"}, "values": {"electron_phonon_coupling_lambda": 0.37, "lambda_by_the_element_that_moves": {"Y": 0.13, "Pd": 0.16, "Al": 0.08}, "three_lowest_branches_share_of_lambda_percent": 28, "most_strongly_coupled_share_of_the_zone_that_gives_half_of_lambda_percent": 42, "superconducting_temperature_K": 0.13, "superconducting_temperature_at_other_mu_star_K": {"0.10": 0.35, "0.16": 0}, "superconducting_temperature_anisotropic_K": 0.15, "superconducting_temperature_by_mcmillans_formula_K": 0.15, "superconducting_temperature_by_allen_and_dynes_formula_K": 0.15, "superconducting_gap_meV": 0.019, "london_penetration_depth_nm": 66, "coherence_length_nm": 3600, "sommerfeld_coefficient_with_phonon_enhancement_mJ_per_K2_per_mol_of_formula_units": 4.4, "states_of_both_spins_at_fermi_level_per_eV_per_atom": 0.45, "plasma_energy_eV": 3.5, "root_mean_square_fermi_speed_1e6_m_per_s": 0.45, "coupling_weighted_logarithmic_mean_phonon_energy_meV": 13, "coupling_weighted_root_mean_square_phonon_energy_meV": 17, "lambda_times_mean_square_phonon_energy_meV2": 110, "phonon_energy_below_which_half_of_lambda_lies_meV": 13, "highest_phonon_energy_meV": 36}, "ground_state": {"method": "r²SCAN", "program": "dft", "energy_above_hull_meV_per_atom": 0, "magnetic_order": "none"}, "notes_on_the_results": {"notes": ["The anisotropic transition temperature is from equations that let the gap vary over the Fermi surface, and follow the density of states away from the Fermi level. At a quarter of that temperature, the middle 90% of the states at the Fermi level have gaps of 0.016 to 0.029 meV, a spread of 60% of their mean. With a transition under 1 K, that spread is unsure, and isn't among the values."]}, "run_times": {"this_property": ["r²SCAN single point (12 atoms, 54 k-points): 7 s on 4 vCPUs (Intel Xeon).", "r²SCAN single point (12 atoms, 400 k-points): 16 s on 16 vCPUs (Intel Xeon).", "r²SCAN relaxation (12 atoms, 168 k-points, 2 steps): 7 s on 16 vCPUs (AMD EPYC).", "r²SCAN DFPT electron–phonon coupling with its ground state, Boltzmann resistivity and Eliashberg equations (12 atoms, 216 k-points, 8-point q-mesh, 4,096-point fine k- and q-mesh): 44 min on 60 vCPUs (AMD EPYC).", "Together these used 45 vCPU-hours."]}}